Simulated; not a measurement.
{"formula": "B6As", "space_group": "R-3m", "property": "surface energy and band edges", "of": {"face": "(0 0 0 1)", "termination": "3 B, with As at 0.62 Å beneath it as cut"}, "method": {"name": "r²SCAN on a slab, with HSE06 for the band edges that are marked so", "program": "dft", "known_error": "In our tests on ten faces, ionisation energies were on average 0.4 eV off in HSE06 and 0.8 in r²SCAN, and up to 1.1 and 1.7 too low (MgO), and seven faces' affinities 0.3 and 0.4 eV off on average, and up to 0.9 and 1.2; the surface energy is untested."}, "notes": ["The band edges are the crystal's own, and leave out the face's states in the gap.", "The cut breaks 9.2 B–B (1.77 Å) and 3.1 As–As (2.39 Å) bonds per nm², for the two new faces together.", "The slab is bare and stoichiometric. A learned potential (PET-OMat) chose its cut and starting positions, from which r²SCAN relaxed it, with its middle held. A reconstruction may have been missed.", "The remaining notes are on the crystal's structure and ground state.", "The gap in r²SCAN is typically 20 to 30% too narrow, by our tests."], "caution": "Some of these results are doubtful; see the notes after them.", "structure": {"cell": {"a": 6.132, "c": 11.896}, "sites": [["B", "18h", 0.1033, 0.8967, 0.3816], ["B", "18h", 0.1503, 0.8497, 0.5279], ["As", "6c", 0, 0, 0.1004]], "relaxed_in": "r²SCAN", "starting_structure": "a calculated one from the Materials Project", "slab": {"atoms": 70, "thickness_A": 19.8, "surface_cell": {"a": 6.13, "b": 6.13, "gamma": 120.0}}}, "values": {"surface_energy_J_per_m2": 2.69, "ionisation_energy_eV": 6.6, "electron_affinity_eV": 3.73, "ionisation_energy_hse06_eV": 6.85, "electron_affinity_hse06_eV": 3.45, "gap_at_face_eV": 1.67, "filled_surface_states_above_valence_top_eV": 0.88, "empty_surface_states_below_conduction_bottom_eV": 0.32, "tensile_surface_stress_averaged_over_directions_N_per_m": -2.8, "outer_atoms_move_out_from_slab_middle_A": {"B": -0.19}}, "ground_state": {"method": "r²SCAN", "program": "dft", "energy_above_hull_meV_per_atom": 0, "magnetic_order": "none"}, "notes_on_the_results": {"notes": ["The face's states suggest that broken B–B and As–As bonds are left dangling, and a face that rebonds can have a far lower energy and other band edges.", "Another cut of this face, which the learned potential puts about as low or lower, wasn't calculated to the end or failed a check."]}, "run_times": {"this_property": ["The learned potential PET-OMat, first guess at the structure, which DFT may not use (14 atoms): 12 s on 4 vCPUs (Intel Xeon).", "The learned potential PET-OMat, screening and relaxations of candidate slabs, 3 runs (at most 128 atoms): from 2.1 min (1 face) to 6.5 min (12 faces) on 16 vCPUs, summing to 11 min.", "r²SCAN relaxation in a fixed cell, 2 runs (cell with vacuum): 21 s (42 atoms, 12 k-points, 6 steps) and 91 s (84 atoms, 6 k-points, 11 steps) on 4 vCPUs (AMD EPYC).", "r²SCAN relaxation in a fixed cell, 4 runs (cell with vacuum): from 10 s (42 atoms, 9 k-points, 6 steps) to 49 s (140 atoms, 6 k-points, 5 steps) on 16 vCPUs (AMD EPYC), summing to 1.7 min.", "r²SCAN single point, 7 runs (cell with vacuum): from 11 s (70 atoms, 16 k-points) to 82 s (140 atoms, 12 k-points) on 16 vCPUs (AMD EPYC), summing to 3.8 min.", "r²SCAN single point, 8 runs: from 9 s (14 atoms, 112 k-points) to 33 s (14 atoms, 1,377 k-points) on 4 vCPUs, summing to 2.2 min.", "r²SCAN single point with band energies, 3 runs (cell with vacuum): from 19 s (70 atoms, 16 k-points, bands at 7 k-points) to 2.2 min (140 atoms, 12 k-points, bands at 16 k-points) on 16 vCPUs (AMD EPYC), summing to 3.3 min.", "r²SCAN single point with band energies, 2 runs (14 atoms, bands at 1 k-point): 6 s (80 k-points) and 6 s (4×4×4 k-mesh) on 4 vCPUs (AMD EPYC).", "HSE06 single point with band energies (14 atoms, 80 k-points, bands at 5 k-points): 20 s on 16 vCPUs (Intel Xeon).", "HSE06 single point, 3 runs (cell with vacuum): from 43 s (42 atoms, 4 k-points) to 20 min (84 atoms, 4 k-points) on 16 vCPUs (AMD EPYC), summing to 23 min.", "Together these used 12 vCPU-hours.", "These runs were for 4 cuts of its faces together."]}}